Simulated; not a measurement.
{"material": "amorphous Nb₀.₈Sn₀.₂O₁.₇₅N₀.₄₄ on 4H-SiC", "family": "amorphous insulators on GaN and silicon carbide", "design": {"channel": "4H-SiC", "host": "Nb", "guest": "Sn", "share": 0.2, "nitrogen": 0.2}, "what": "one periodic stack of amorphous Nb₀.₈Sn₀.₂O₁.₇₅N₀.₄₄ and 4H-SiC(0001), with two interfaces", "formula": "Nb24Sn6C120H24N16O60Si120", "method": "Quenched from the melt with the learned potential PET-MAD, and partly relaxed in r²SCAN with the channel's inner planes held. The barriers use this stack's line-up, HSE06 edges for the channel, and dielectric-dependent PBE0 edges for the vibrating glass. The channel is two mirrored halves, whose backs are capped with hydrogen and face each other across a gap.", "check_against_measurements": {"summary": "Barriers for holes were compared with 18 photoemission values from three groups, mostly of simple oxides on GaN. A change of insulator within one group's values was 0.63 eV off, against 1.03 eV for predicting no change, but among the metal oxides alone it was hardly better than predicting no change. Barriers for electrons failed the same check (1.6 eV off, no better than no change), and oxynitrides, the interface's own dipole and the other properties are unchecked.", "properties": {"barrier for holes": {"bar": "missed, with an error in a change of 0.63 eV, where 0.5 was allowed and predicting no change gives 1.03", "least_change_taken_as_resolved": "0.65 eV"}}, "failed": {"barrier for electrons": "an error in a change of 1.63 eV, against a bar of 0.50 and 1.60 for predicting no change"}}, "known_limit": "Against 12 measured cases on GaN and SiC, ten of this method's conduction edges were within about 0.8 eV, as often high as low. MgO's was about 3 eV too low, and that of an oxide of Al and Ti 1.5 eV too high. So a change in the barrier for electrons between insulators was no better than predicting none.", "caveats": ["By our own rule, a cell is partly crystallised if its cations' strongest Bragg peak is over half a perfect crystal's. Glassy ones have 0.15 to 0.4 of it, and some lie between.", "The hybrid's gaps of these glasses can miss those of real films by about 2 eV either way. Silica's is 9.9 eV against a measured 8.9 (Afanas'ev and Stesmans, 2000), and MgO's barriers on GaN are 2.3 eV for holes and 0.1 for electrons, against a measured 1.2 and 2.8 (Supardan and colleagues, 2019)."], "quench_ps": 14.1, "partly_crystallised": false, "strongest_bragg_peak_of_the_cations": 0.443, "barriers_ev": {"electrons": -0.873, "holes": 1.517}, "r2scan_gap_at_one_k_point_ev": 1.448, "largest_force_left_ev_angstrom": 0.411, "structure_from_learned_potential": {"lattice_angstrom": [[9.228, 5.328, 0.0], [-9.228, 5.328, 0.0], [0.0, 0.0, 45.618]], "sites_fractional": [["Si", 0.0028, 0.5062, 0.6004], ["Si", 0.1643, 0.8379, 0.6017], ["Si", 0.9972, 0.0046, 0.6007], ["Si", 0.1682, 0.3403, 0.6008], ["Si", 0.3312, 0.6702, 0.6005], ["Si", 0.3366, 0.1746, 0.6015], ["Si", 0.5003, 0.5082, 0.6021], ["Si", 0.6654, 0.8381, 0.6005], ["Si", 0.4998, 0.0074, 0.6012], ["Si", 0.6694, 0.3393, 0.6006], ["Si", 0.8347, 0.6732, 0.6017], ["Si", 0.8346, 0.1744, 0.6006], ["C", 0.1671, 0.6723, 0.5869], ["C", 0.3323, 0.0053, 0.5878], ["C", 0.1678, 0.1718, 0.588], ["C", 0.3336, 0.5049, 0.5868], ["C", 0.4981, 0.8382, 0.5876], ["C", 0.5026, 0.3407, 0.5878], ["C", 0.6673, 0.6716, 0.5875], ["C", 0.8314, 0.0054, 0.5871], ["C", 0.6675, 0.1718, 0.5869], ["C", 0.8352, 0.5053, 0.5874], ["C", 0.9996, 0.839, 0.5871], ["C", 0.0018, 0.3387, 0.5868], ["Si", 0.1667, 0.6675, 0.5456], ["Si", 0.3328, 0.0009, 0.546], ["Si", 0.167, 0.1674, 0.5459], ["Si", 0.3334, 0.5007, 0.5456], ["Si", 0.4994, 0.8341, 0.5458], ["Si", 0.5005, 0.3348, 0.5459], ["Si", 0.6668, 0.6672, 0.5459], ["Si", 0.8328, 0.0007, 0.5456], ["Si", 0.6668, 0.1674, 0.5456], ["Si", 0.8336, 0.5009, 0.5458], ["Si", 0.9998, 0.8343, 0.5458], ["Si", 0.0004, 0.3343, 0.5455], ["C", 0.1667, 0.5, 0.5319], ["C", 0.3333, 0.8333, 0.5319], ["C", 0.1667, 1.0, 0.5319], ["C", 0.3333, 0.3333, 0.5319], ["C", 0.5, 0.6667, 0.5319], ["C", 0.5, 0.1667, 0.5319], ["C", 0.6667, 0.5, 0.5319], ["C", 0.8333, 0.8333, 0.5319], ["C", 0.6667, 1.0, 0.5319], ["C", 0.8333, 0.3333, 0.5319], ["C", 0.0, 0.6667, 0.5319], ["C", 0.0, 0.1667, 0.5319], ["Si", 0.1667, 0.5, 0.4903], ["Si", 0.3333, 0.8333, 0.4903], ["Si", 0.1667, 1.0, 0.4903], ["Si", 0.3333, 0.3333, 0.4903], ["Si", 0.5, 0.6667, 0.4903], ["Si", 0.5, 0.1667, 0.4903], ["Si", 0.6667, 0.5, 0.4903], ["Si", 0.8333, 0.8333, 0.4903], ["Si", 0.6667, 1.0, 0.4903], ["Si", 0.8333, 0.3333, 0.4903], ["Si", 0.0, 0.6667, 0.4903], ["Si", 0.0, 0.1667, 0.4903], ["C", 0.1667, 0.6667, 0.4765], ["C", 0.3333, 0.0, 0.4765], ["C", 0.1667, 0.1667, 0.4765], ["C", 0.3333, 0.5, 0.4765], ["C", 0.5, 0.8333, 0.4765], ["C", 0.5, 0.3333, 0.4765], ["C", 0.6667, 0.6667, 0.4765], ["C", 0.8333, 0.0, 0.4765], ["C", 0.6667, 0.1667, 0.4765], ["C", 0.8333, 0.5, 0.4765], ["C", 0.0, 0.8333, 0.4765], ["C", 0.0, 0.3333, 0.4765], ["Si", 0.1667, 0.6667, 0.4351], ["Si", 0.3333, 0.0, 0.4351], ["Si", 0.1667, 0.1667, 0.4351], ["Si", 0.3333, 0.5, 0.4351], ["Si", 0.5, 0.8333, 0.4351], ["Si", 0.5, 0.3333, 0.4351], ["Si", 0.6667, 0.6667, 0.4351], ["Si", 0.8333, 0.0, 0.4351], ["Si", 0.6667, 0.1667, 0.4351], ["Si", 0.8333, 0.5, 0.4351], ["Si", 0.0, 0.8333, 0.4351], ["Si", 0.0, 0.3333, 0.4351], ["C", 1.0, 0.5, 0.4215], ["C", 0.1667, 0.8333, 0.4215], ["C", 0.0, 0.0, 0.4215], ["C", 0.1667, 0.3333, 0.4215], ["C", 0.3333, 0.6667, 0.4215], ["C", 0.3333, 0.1667, 0.4215], ["C", 0.5, 0.5, 0.4215], ["C", 0.6667, 0.8333, 0.4215], ["C", 0.5, 1.0, 0.4215], ["C", 0.6667, 0.3333, 0.4215], ["C", 0.8333, 0.6667, 0.4215], ["C", 0.8333, 0.1667, 0.4215], ["Si", 1.0, 0.5, 0.38], ["Si", 0.1667, 0.8333, 0.38], ["Si", 0.0, 0.0, 0.38], ["Si", 0.1667, 0.3333, 0.38], ["Si", 0.3333, 0.6667, 0.38], ["Si", 0.3333, 0.1667, 0.38], ["Si", 0.5, 0.5, 0.38], ["Si", 0.6667, 0.8333, 0.38], ["Si", 0.5, 1.0, 0.38], ["Si", 0.6667, 0.3333, 0.38], ["Si", 0.8333, 0.6667, 0.38], ["Si", 0.8333, 0.1667, 0.38], ["C", 0.1667, 0.6667, 0.3661], ["C", 0.3333, 0.0, 0.3661], ["C", 0.1667, 0.1667, 0.3661], ["C", 0.3333, 0.5, 0.3661], ["C", 0.5, 0.8333, 0.3661], ["C", 0.5, 0.3333, 0.3661], ["C", 0.6667, 0.6667, 0.3661], ["C", 0.8333, 0.0, 0.3661], ["C", 0.6667, 0.1667, 0.3661], ["C", 0.8333, 0.5, 0.3661], ["C", 0.0, 0.8333, 0.3661], ["C", 0.0, 0.3333, 0.3661], ["H", 0.1667, 0.6667, 0.3427], ["H", 0.3333, 0.0, 0.3427], ["H", 0.1667, 0.1667, 0.3427], ["H", 0.3333, 0.5, 0.3427], ["H", 0.5, 0.8333, 0.3427], ["H", 0.5, 0.3333, 0.3427], ["H", 0.6667, 0.6667, 0.3427], ["H", 0.8333, 0.0, 0.3427], ["H", 0.6667, 0.1667, 0.3427], ["H", 0.8333, 0.5, 0.3427], ["H", 0.0, 0.8333, 0.3427], ["H", 0.0, 0.3333, 0.3427], ["Si", 0.9986, 0.5007, 0.0004], ["Si", 0.1627, 0.834, 0.9988], ["Si", 0.0005, 0.003, 0.0021], ["Si", 0.1671, 0.3337, 0.0], ["Si", 0.3334, 0.6668, 0.9993], ["Si", 0.3306, 0.1683, 0.0], ["Si", 0.4964, 0.4982, 0.9997], ["Si", 0.663, 0.8294, 0.9991], ["Si", 0.5024, 0.0026, 0.999], ["Si", 0.6654, 0.3297, 0.9994], ["Si", 0.8306, 0.666, 0.0015], ["Si", 0.831, 0.1662, 0.9996], ["C", 0.1663, 0.6682, 0.0129], ["C", 0.3328, 0.0, 0.0123], ["C", 0.1666, 0.1684, 0.0152], ["C", 0.332, 0.5009, 0.0143], ["C", 0.4991, 0.8348, 0.0133], ["C", 0.5004, 0.3331, 0.0134], ["C", 0.6631, 0.6646, 0.0142], ["C", 0.8296, 0.999, 0.0134], ["C", 0.6661, 0.1661, 0.0144], ["C", 0.8309, 0.4979, 0.0139], ["C", 0.999, 0.8337, 0.0148], ["C", 0.9984, 0.333, 0.0132], ["Si", 0.1668, 0.6671, 0.0547], ["Si", 0.3332, 0.9998, 0.0544], ["Si", 0.1671, 0.1673, 0.0556], ["Si", 0.3333, 0.5003, 0.0551], ["Si", 0.5, 0.8337, 0.0547], ["Si", 0.5003, 0.3335, 0.0548], ["Si", 0.6657, 0.6664, 0.0551], ["Si", 0.832, 0.9996, 0.0549], ["Si", 0.6664, 0.1664, 0.0552], ["Si", 0.8326, 0.4992, 0.0551], ["Si", 0.0002, 0.8334, 0.0554], ["Si", 0.9997, 0.3331, 0.0548], ["C", 0.1667, 0.5, 0.0689], ["C", 0.3333, 0.8333, 0.0689], ["C", 0.1667, 1.0, 0.0689], ["C", 0.3333, 0.3333, 0.0689], ["C", 0.5, 0.6667, 0.0689], ["C", 0.5, 0.1667, 0.0689], ["C", 0.6667, 0.5, 0.0689], ["C", 0.8333, 0.8333, 0.0689], ["C", 0.6667, 1.0, 0.0689], ["C", 0.8333, 0.3333, 0.0689], ["C", 0.0, 0.6667, 0.0689], ["C", 0.0, 0.1667, 0.0689], ["Si", 0.1667, 0.5, 0.1104], ["Si", 0.3333, 0.8333, 0.1104], ["Si", 0.1667, 1.0, 0.1104], ["Si", 0.3333, 0.3333, 0.1104], ["Si", 0.5, 0.6667, 0.1104], ["Si", 0.5, 0.1667, 0.1104], ["Si", 0.6667, 0.5, 0.1104], ["Si", 0.8333, 0.8333, 0.1104], ["Si", 0.6667, 1.0, 0.1104], ["Si", 0.8333, 0.3333, 0.1104], ["Si", 0.0, 0.6667, 0.1104], ["Si", 0.0, 0.1667, 0.1104], ["C", 0.1667, 0.6667, 0.1242], ["C", 0.3333, 0.0, 0.1242], ["C", 0.1667, 0.1667, 0.1242], ["C", 0.3333, 0.5, 0.1242], ["C", 0.5, 0.8333, 0.1242], ["C", 0.5, 0.3333, 0.1242], ["C", 0.6667, 0.6667, 0.1242], ["C", 0.8333, 0.0, 0.1242], ["C", 0.6667, 0.1667, 0.1242], ["C", 0.8333, 0.5, 0.1242], ["C", 0.0, 0.8333, 0.1242], ["C", 0.0, 0.3333, 0.1242], ["Si", 0.1667, 0.6667, 0.1656], ["Si", 0.3333, 0.0, 0.1656], ["Si", 0.1667, 0.1667, 0.1656], ["Si", 0.3333, 0.5, 0.1656], ["Si", 0.5, 0.8333, 0.1656], ["Si", 0.5, 0.3333, 0.1656], ["Si", 0.6667, 0.6667, 0.1656], ["Si", 0.8333, 0.0, 0.1656], ["Si", 0.6667, 0.1667, 0.1656], ["Si", 0.8333, 0.5, 0.1656], ["Si", 0.0, 0.8333, 0.1656], ["Si", 0.0, 0.3333, 0.1656], ["C", 1.0, 0.5, 0.1793], ["C", 0.1667, 0.8333, 0.1793], ["C", 0.0, 0.0, 0.1793], ["C", 0.1667, 0.3333, 0.1793], ["C", 0.3333, 0.6667, 0.1793], ["C", 0.3333, 0.1667, 0.1793], ["C", 0.5, 0.5, 0.1793], ["C", 0.6667, 0.8333, 0.1793], ["C", 0.5, 1.0, 0.1793], ["C", 0.6667, 0.3333, 0.1793], ["C", 0.8333, 0.6667, 0.1793], ["C", 0.8333, 0.1667, 0.1793], ["Si", 1.0, 0.5, 0.2208], ["Si", 0.1667, 0.8333, 0.2208], ["Si", 0.0, 0.0, 0.2208], ["Si", 0.1667, 0.3333, 0.2208], ["Si", 0.3333, 0.6667, 0.2208], ["Si", 0.3333, 0.1667, 0.2208], ["Si", 0.5, 0.5, 0.2208], ["Si", 0.6667, 0.8333, 0.2208], ["Si", 0.5, 1.0, 0.2208], ["Si", 0.6667, 0.3333, 0.2208], ["Si", 0.8333, 0.6667, 0.2208], ["Si", 0.8333, 0.1667, 0.2208], ["C", 0.1667, 0.6667, 0.2346], ["C", 0.3333, 0.0, 0.2346], ["C", 0.1667, 0.1667, 0.2346], ["C", 0.3333, 0.5, 0.2346], ["C", 0.5, 0.8333, 0.2346], ["C", 0.5, 0.3333, 0.2346], ["C", 0.6667, 0.6667, 0.2346], ["C", 0.8333, 0.0, 0.2346], ["C", 0.6667, 0.1667, 0.2346], ["C", 0.8333, 0.5, 0.2346], ["C", 0.0, 0.8333, 0.2346], ["C", 0.0, 0.3333, 0.2346], ["H", 0.1667, 0.6667, 0.2581], ["H", 0.3333, 0.0, 0.2581], ["H", 0.1667, 0.1667, 0.2581], ["H", 0.3333, 0.5, 0.2581], ["H", 0.5, 0.8333, 0.2581], ["H", 0.5, 0.3333, 0.2581], ["H", 0.6667, 0.6667, 0.2581], ["H", 0.8333, 0.0, 0.2581], ["H", 0.6667, 0.1667, 0.2581], ["H", 0.8333, 0.5, 0.2581], ["H", 0.0, 0.8333, 0.2581], ["H", 0.0, 0.3333, 0.2581], ["O", 0.0041, 0.0091, 0.9668], ["O", 0.2709, 0.5151, 0.8449], ["Nb", 0.9523, 0.1058, 0.8954], ["O", 0.225, 0.9259, 0.7387], ["N", 0.6806, 0.2029, 0.6899], ["O", 0.3094, 0.1749, 0.8595], ["O", 0.5278, 0.0242, 0.963], ["O", 0.3328, 0.7271, 0.7422], ["Sn", 0.9816, 0.8435, 0.9442], ["O", 0.8464, 0.1931, 0.6368], ["O", 0.324, 0.6612, 0.6371], ["N", 0.3853, 0.2995, 0.7107], ["N", 0.886, 0.907, 0.9117], ["Sn", 0.9969, 0.7271, 0.6663], ["O", 0.823, 0.7396, 0.8497], ["O", 0.1653, 0.6804, 0.6874], ["O", 0.1239, 0.4134, 0.7801], ["O", 0.1306, 0.1692, 0.9151], ["N", 0.1016, 0.1056, 0.7514], ["O", 0.669, 0.7711, 0.7985], ["O", 0.3475, 0.6715, 0.9638], ["O", 0.519, 0.0135, 0.733], ["O", 0.6701, 0.3118, 0.9636], ["Sn", 0.4993, 0.7775, 0.7695], ["Nb", 0.0287, 0.205, 0.7735], ["N", 0.9723, 0.0469, 0.8563], ["O", 0.1493, 0.208, 0.809], ["N", 0.501, 0.3436, 0.688], ["O", 0.6152, 0.6353, 0.9065], ["N", 0.0291, 0.8881, 0.6939], ["Nb", 0.675, 0.166, 0.9373], ["O", 0.3483, 0.8208, 0.8652], ["O", 0.0299, 0.565, 0.8353], ["Nb", 0.7971, 0.73, 0.8916], ["O", 0.8643, 0.0794, 0.8004], ["O", 0.8655, 0.5263, 0.6847], ["O", 0.8908, 0.7851, 0.7555], ["O", 0.9802, 0.0119, 0.6362], ["N", 0.1408, 0.1912, 0.6847], ["Nb", 0.8256, 0.3558, 0.667], ["O", 0.1574, 0.833, 0.6371], ["O", 0.0371, 0.3171, 0.8857], ["O", 0.7683, 0.0897, 0.9065], ["O", 0.4452, 0.3031, 0.9128], ["Sn", 0.19, 0.5639, 0.8104], ["Nb", 0.7273, 0.0745, 0.7224], ["O", 0.5112, 0.0541, 0.8388], ["Nb", 0.2048, 0.4935, 0.8842], ["O", 0.3555, 0.1973, 0.6378], ["O", 0.8188, 0.1673, 0.9635], ["O", 0.3263, 0.1817, 0.9647], ["O", 0.1748, 0.3304, 0.9651], ["O", 0.6769, 0.3338, 0.6372], ["Nb", 0.5193, 0.6875, 0.6634], ["O", 0.1704, 0.3469, 0.6372], ["N", 0.3658, 0.7716, 0.8037], ["N", 0.3422, 0.0331, 0.6894], ["O", 0.7893, 0.5848, 0.803], ["Nb", 0.9747, 0.7037, 0.8262], ["O", 0.2681, 0.0261, 0.8045], ["O", 0.5366, 0.1013, 0.9016], ["O", 0.8339, 0.6692, 0.9661], ["O", 0.6763, 0.9127, 0.7479], ["O", 0.6666, 0.4982, 0.7426], ["Nb", 0.8083, 0.926, 0.8263], ["O", 0.627, 0.6624, 0.694], ["Nb", 0.3594, 0.8674, 0.7141], ["O", 0.6695, 0.9141, 0.8538], ["O", 0.5078, 0.8195, 0.9099], ["Nb", 0.337, 0.9112, 0.8275], ["Nb", 0.1791, 0.5339, 0.6684], ["O", 0.1263, 0.5966, 0.9039], ["Nb", 0.4967, 0.1554, 0.6666], ["N", 0.4774, 0.4971, 0.9622], ["Nb", 0.9546, 0.525, 0.9252], ["Nb", 0.1752, 0.0509, 0.7088], ["Nb", 0.5371, 0.9412, 0.8806], ["Nb", 0.7268, 0.6522, 0.7721], ["O", 0.8819, 0.2051, 0.7464], ["N", 0.3305, 0.5154, 0.6876], ["O", 0.8377, 0.676, 0.6371], ["Sn", 0.5292, 0.2851, 0.8739], ["O", 0.5139, 0.6019, 0.7569], ["O", 0.0104, 0.5094, 0.6368], ["O", 0.1472, 0.8331, 0.9629], ["O", 0.0872, 0.7448, 0.7926], ["O", 0.0021, 0.3519, 0.6812], ["Nb", 0.307, 0.3065, 0.936], ["Nb", 0.96, 0.1323, 0.6653], ["O", 0.996, 0.5066, 0.9645], ["O", 0.5001, 0.0274, 0.6367], ["Nb", 0.3267, 0.3398, 0.6672], ["O", 0.6436, 0.805, 0.9638], ["N", 0.9195, 0.6718, 0.9115], ["Sn", 0.1021, 0.9248, 0.7713], ["N", 0.3257, 0.4889, 0.9125], ["N", 0.8191, 0.0266, 0.6927], ["O", 0.6495, 0.8312, 0.6365], ["O", 0.9779, 0.9041, 0.809], ["Nb", 0.4879, 0.6497, 0.9393], ["O", 0.4679, 0.8227, 0.6872], ["Nb", 0.1545, 0.0798, 0.8354], ["O", 0.1344, 0.8656, 0.8476], ["O", 0.8013, 0.3524, 0.9139], ["N", 0.4863, 0.5212, 0.6395], ["Nb", 0.5228, 0.5018, 0.7196]]}, "structure_after_r2scan": {"lattice_angstrom": [[9.228, 5.328, 0.0], [-9.228, 5.328, 0.0], [0.0, 0.0, 45.618]], "sites_fractional": [["Si", 0.0025, 0.503, 0.5998], ["Si", 0.1648, 0.8344, 0.6014], ["Si", 0.9984, 0.0013, 0.6002], ["Si", 0.1686, 0.336, 0.6007], ["Si", 0.3318, 0.6669, 0.5998], ["Si", 0.3375, 0.1705, 0.6018], ["Si", 0.5004, 0.5038, 0.6019], ["Si", 0.6656, 0.8338, 0.5999], ["Si", 0.4998, 0.002, 0.6001], ["Si", 0.6697, 0.3349, 0.6003], ["Si", 0.8357, 0.6702, 0.6015], ["Si", 0.8351, 0.1706, 0.6003], ["C", 0.1673, 0.6693, 0.5867], ["C", 0.3326, 0.0019, 0.5876], ["C", 0.1689, 0.1686, 0.5879], ["C", 0.3336, 0.5012, 0.5866], ["C", 0.4989, 0.8344, 0.587], ["C", 0.503, 0.3369, 0.5878], ["C", 0.6679, 0.668, 0.5874], ["C", 0.832, 0.002, 0.587], ["C", 0.6679, 0.168, 0.5867], ["C", 0.8349, 0.5022, 0.5873], ["C", 0.0002, 0.8361, 0.5869], ["C", 0.0022, 0.3357, 0.5868], ["Si", 0.1667, 0.6671, 0.5455], ["Si", 0.3327, 0.0003, 0.5459], ["Si", 0.1674, 0.1669, 0.5459], ["Si", 0.3333, 0.4999, 0.5455], ["Si", 0.4995, 0.8334, 0.5455], ["Si", 0.5006, 0.3342, 0.546], ["Si", 0.6668, 0.6665, 0.5459], ["Si", 0.8327, 0.0001, 0.5455], ["Si", 0.667, 0.1669, 0.5454], ["Si", 0.8334, 0.5003, 0.5457], ["Si", 0.9999, 0.8338, 0.5457], ["Si", 0.0006, 0.3338, 0.5454], ["C", 0.1667, 0.5, 0.5319], ["C", 0.3333, 0.8333, 0.5319], ["C", 0.1667, 1.0, 0.5319], ["C", 0.3333, 0.3333, 0.5319], ["C", 0.5, 0.6667, 0.5319], ["C", 0.5, 0.1667, 0.5319], ["C", 0.6667, 0.5, 0.5319], ["C", 0.8333, 0.8333, 0.5319], ["C", 0.6667, 1.0, 0.5319], ["C", 0.8333, 0.3333, 0.5319], ["C", 0.0, 0.6667, 0.5319], ["C", 0.0, 0.1667, 0.5319], ["Si", 0.1667, 0.5, 0.4903], ["Si", 0.3333, 0.8333, 0.4903], ["Si", 0.1667, 1.0, 0.4903], ["Si", 0.3333, 0.3333, 0.4903], ["Si", 0.5, 0.6667, 0.4903], ["Si", 0.5, 0.1667, 0.4903], ["Si", 0.6667, 0.5, 0.4903], ["Si", 0.8333, 0.8333, 0.4903], ["Si", 0.6667, 1.0, 0.4903], ["Si", 0.8333, 0.3333, 0.4903], ["Si", 0.0, 0.6667, 0.4903], ["Si", 0.0, 0.1667, 0.4903], ["C", 0.1667, 0.6667, 0.4765], ["C", 0.3333, 0.0, 0.4765], ["C", 0.1667, 0.1667, 0.4765], ["C", 0.3333, 0.5, 0.4765], ["C", 0.5, 0.8333, 0.4765], ["C", 0.5, 0.3333, 0.4765], ["C", 0.6667, 0.6667, 0.4765], ["C", 0.8333, 0.0, 0.4765], ["C", 0.6667, 0.1667, 0.4765], ["C", 0.8333, 0.5, 0.4765], ["C", 0.0, 0.8333, 0.4765], ["C", 0.0, 0.3333, 0.4765], ["Si", 0.1667, 0.6667, 0.4351], ["Si", 0.3333, 0.0, 0.4351], ["Si", 0.1667, 0.1667, 0.4351], ["Si", 0.3333, 0.5, 0.4351], ["Si", 0.5, 0.8333, 0.4351], ["Si", 0.5, 0.3333, 0.4351], ["Si", 0.6667, 0.6667, 0.4351], ["Si", 0.8333, 0.0, 0.4351], ["Si", 0.6667, 0.1667, 0.4351], ["Si", 0.8333, 0.5, 0.4351], ["Si", 0.0, 0.8333, 0.4351], ["Si", 0.0, 0.3333, 0.4351], ["C", 1.0, 0.5, 0.4215], ["C", 0.1667, 0.8333, 0.4215], ["C", 0.0, 0.0, 0.4215], ["C", 0.1667, 0.3333, 0.4215], ["C", 0.3333, 0.6667, 0.4215], ["C", 0.3333, 0.1667, 0.4215], ["C", 0.5, 0.5, 0.4215], ["C", 0.6667, 0.8333, 0.4215], ["C", 0.5, 1.0, 0.4215], ["C", 0.6667, 0.3333, 0.4215], ["C", 0.8333, 0.6667, 0.4215], ["C", 0.8333, 0.1667, 0.4215], ["Si", 1.0, 0.5, 0.38], ["Si", 0.1667, 0.8333, 0.38], ["Si", 0.0, 0.0, 0.38], ["Si", 0.1667, 0.3333, 0.38], ["Si", 0.3333, 0.6667, 0.38], ["Si", 0.3333, 0.1667, 0.38], ["Si", 0.5, 0.5, 0.38], ["Si", 0.6667, 0.8333, 0.38], ["Si", 0.5, 1.0, 0.38], ["Si", 0.6667, 0.3333, 0.38], ["Si", 0.8333, 0.6667, 0.38], ["Si", 0.8333, 0.1667, 0.38], ["C", 0.1667, 0.6667, 0.3661], ["C", 0.3333, 0.0, 0.3661], ["C", 0.1667, 0.1667, 0.3661], ["C", 0.3333, 0.5, 0.3661], ["C", 0.5, 0.8333, 0.3661], ["C", 0.5, 0.3333, 0.3661], ["C", 0.6667, 0.6667, 0.3661], ["C", 0.8333, 0.0, 0.3661], ["C", 0.6667, 0.1667, 0.3661], ["C", 0.8333, 0.5, 0.3661], ["C", 0.0, 0.8333, 0.3661], ["C", 0.0, 0.3333, 0.3661], ["H", 0.1667, 0.6667, 0.3427], ["H", 0.3333, 0.0, 0.3427], ["H", 0.1667, 0.1667, 0.3427], ["H", 0.3333, 0.5, 0.3427], ["H", 0.5, 0.8333, 0.3427], ["H", 0.5, 0.3333, 0.3427], ["H", 0.6667, 0.6667, 0.3427], ["H", 0.8333, 0.0, 0.3427], ["H", 0.6667, 0.1667, 0.3427], ["H", 0.8333, 0.5, 0.3427], ["H", 0.0, 0.8333, 0.3427], ["H", 0.0, 0.3333, 0.3427], ["Si", 0.9995, 0.4988, 0.0005], ["Si", 0.1634, 0.8314, 0.9991], ["Si", 0.9995, 1.0, 0.0014], ["Si", 0.1669, 0.3306, 0.9996], ["Si", 0.3334, 0.6639, 0.9992], ["Si", 0.33, 0.1647, 0.0008], ["Si", 0.4965, 0.4956, 0.9999], ["Si", 0.6627, 0.8266, 0.9993], ["Si", 0.5, 0.9988, 0.9999], ["Si", 0.665, 0.3285, 0.0002], ["Si", 0.8299, 0.6648, 0.0013], ["Si", 0.8304, 0.1628, 0.9999], ["C", 0.167, 0.6659, 0.0128], ["C", 0.3319, 0.9974, 0.0127], ["C", 0.1653, 0.1654, 0.0149], ["C", 0.3315, 0.4982, 0.014], ["C", 0.4986, 0.8319, 0.0131], ["C", 0.4998, 0.3308, 0.0135], ["C", 0.6629, 0.6624, 0.0142], ["C", 0.8294, 0.9965, 0.0131], ["C", 0.6658, 0.1642, 0.0143], ["C", 0.8315, 0.497, 0.0134], ["C", 0.9989, 0.8317, 0.0145], ["C", 0.9984, 0.3305, 0.0127], ["Si", 0.1671, 0.6668, 0.0547], ["Si", 0.3329, 0.9993, 0.0548], ["Si", 0.1666, 0.1667, 0.0555], ["Si", 0.3331, 0.4998, 0.055], ["Si", 0.4998, 0.833, 0.0548], ["Si", 0.5002, 0.3332, 0.055], ["Si", 0.6654, 0.6658, 0.0552], ["Si", 0.832, 0.9991, 0.0549], ["Si", 0.6665, 0.1661, 0.0553], ["Si", 0.8327, 0.4991, 0.0551], ["Si", 0.0001, 0.8332, 0.0554], ["Si", 0.9997, 0.3326, 0.0548], ["C", 0.1667, 0.5, 0.0689], ["C", 0.3333, 0.8333, 0.0689], ["C", 0.1667, 1.0, 0.0689], ["C", 0.3333, 0.3333, 0.0689], ["C", 0.5, 0.6667, 0.0689], ["C", 0.5, 0.1667, 0.0689], ["C", 0.6667, 0.5, 0.0689], ["C", 0.8333, 0.8333, 0.0689], ["C", 0.6667, 1.0, 0.0689], ["C", 0.8333, 0.3333, 0.0689], ["C", 0.0, 0.6667, 0.0689], ["C", 0.0, 0.1667, 0.0689], ["Si", 0.1667, 0.5, 0.1104], ["Si", 0.3333, 0.8333, 0.1104], ["Si", 0.1667, 1.0, 0.1104], ["Si", 0.3333, 0.3333, 0.1104], ["Si", 0.5, 0.6667, 0.1104], ["Si", 0.5, 0.1667, 0.1104], ["Si", 0.6667, 0.5, 0.1104], ["Si", 0.8333, 0.8333, 0.1104], ["Si", 0.6667, 1.0, 0.1104], ["Si", 0.8333, 0.3333, 0.1104], ["Si", 0.0, 0.6667, 0.1104], ["Si", 0.0, 0.1667, 0.1104], ["C", 0.1667, 0.6667, 0.1242], ["C", 0.3333, 0.0, 0.1242], ["C", 0.1667, 0.1667, 0.1242], ["C", 0.3333, 0.5, 0.1242], ["C", 0.5, 0.8333, 0.1242], ["C", 0.5, 0.3333, 0.1242], ["C", 0.6667, 0.6667, 0.1242], ["C", 0.8333, 0.0, 0.1242], ["C", 0.6667, 0.1667, 0.1242], ["C", 0.8333, 0.5, 0.1242], ["C", 0.0, 0.8333, 0.1242], ["C", 0.0, 0.3333, 0.1242], ["Si", 0.1667, 0.6667, 0.1656], ["Si", 0.3333, 0.0, 0.1656], ["Si", 0.1667, 0.1667, 0.1656], ["Si", 0.3333, 0.5, 0.1656], ["Si", 0.5, 0.8333, 0.1656], ["Si", 0.5, 0.3333, 0.1656], ["Si", 0.6667, 0.6667, 0.1656], ["Si", 0.8333, 0.0, 0.1656], ["Si", 0.6667, 0.1667, 0.1656], ["Si", 0.8333, 0.5, 0.1656], ["Si", 0.0, 0.8333, 0.1656], ["Si", 0.0, 0.3333, 0.1656], ["C", 1.0, 0.5, 0.1793], ["C", 0.1667, 0.8333, 0.1793], ["C", 0.0, 0.0, 0.1793], ["C", 0.1667, 0.3333, 0.1793], ["C", 0.3333, 0.6667, 0.1793], ["C", 0.3333, 0.1667, 0.1793], ["C", 0.5, 0.5, 0.1793], ["C", 0.6667, 0.8333, 0.1793], ["C", 0.5, 1.0, 0.1793], ["C", 0.6667, 0.3333, 0.1793], ["C", 0.8333, 0.6667, 0.1793], ["C", 0.8333, 0.1667, 0.1793], ["Si", 1.0, 0.5, 0.2208], ["Si", 0.1667, 0.8333, 0.2208], ["Si", 0.0, 0.0, 0.2208], ["Si", 0.1667, 0.3333, 0.2208], ["Si", 0.3333, 0.6667, 0.2208], ["Si", 0.3333, 0.1667, 0.2208], ["Si", 0.5, 0.5, 0.2208], ["Si", 0.6667, 0.8333, 0.2208], ["Si", 0.5, 1.0, 0.2208], ["Si", 0.6667, 0.3333, 0.2208], ["Si", 0.8333, 0.6667, 0.2208], ["Si", 0.8333, 0.1667, 0.2208], ["C", 0.1667, 0.6667, 0.2346], ["C", 0.3333, 0.0, 0.2346], ["C", 0.1667, 0.1667, 0.2346], ["C", 0.3333, 0.5, 0.2346], ["C", 0.5, 0.8333, 0.2346], ["C", 0.5, 0.3333, 0.2346], ["C", 0.6667, 0.6667, 0.2346], ["C", 0.8333, 0.0, 0.2346], ["C", 0.6667, 0.1667, 0.2346], ["C", 0.8333, 0.5, 0.2346], ["C", 0.0, 0.8333, 0.2346], ["C", 0.0, 0.3333, 0.2346], ["H", 0.1667, 0.6667, 0.2581], ["H", 0.3333, 0.0, 0.2581], ["H", 0.1667, 0.1667, 0.2581], ["H", 0.3333, 0.5, 0.2581], ["H", 0.5, 0.8333, 0.2581], ["H", 0.5, 0.3333, 0.2581], ["H", 0.6667, 0.6667, 0.2581], ["H", 0.8333, 0.0, 0.2581], ["H", 0.6667, 0.1667, 0.2581], ["H", 0.8333, 0.5, 0.2581], ["H", 0.0, 0.8333, 0.2581], ["H", 0.0, 0.3333, 0.2581], ["O", 0.9998, 0.0015, 0.9659], ["O", 0.3086, 0.4989, 0.8425], ["Nb", 0.9764, 0.0964, 0.892], ["O", 0.2302, 0.8881, 0.7372], ["N", 0.683, 0.1881, 0.6883], ["O", 0.3429, 0.15, 0.8577], ["O", 0.5206, 0.0172, 0.9634], ["O", 0.3682, 0.7079, 0.7404], ["Sn", 0.9863, 0.8353, 0.9449], ["O", 0.8482, 0.187, 0.6366], ["O", 0.3267, 0.6575, 0.6362], ["N", 0.407, 0.3136, 0.71], ["N", 0.9152, 0.8946, 0.908], ["Sn", 0.9987, 0.7157, 0.6659], ["O", 0.8507, 0.7163, 0.85], ["O", 0.1623, 0.6721, 0.687], ["O", 0.1453, 0.3858, 0.7802], ["O", 0.1413, 0.1683, 0.9152], ["N", 0.1128, 0.0679, 0.7512], ["O", 0.694, 0.7366, 0.7967], ["O", 0.3491, 0.6647, 0.9632], ["O", 0.5352, 0.0012, 0.7321], ["O", 0.6653, 0.3081, 0.9635], ["Sn", 0.5299, 0.7403, 0.7683], ["Nb", 0.0476, 0.1757, 0.7738], ["N", 0.0027, 0.0247, 0.8537], ["O", 0.1765, 0.1782, 0.8074], ["N", 0.5103, 0.3316, 0.6861], ["O", 0.6274, 0.6339, 0.9071], ["N", 0.0292, 0.8728, 0.6939], ["Nb", 0.6694, 0.1638, 0.9399], ["O", 0.3832, 0.7989, 0.8632], ["O", 0.0702, 0.545, 0.8362], ["Nb", 0.8072, 0.7083, 0.8919], ["O", 0.8898, 0.0454, 0.7994], ["O", 0.8518, 0.5154, 0.684], ["O", 0.9121, 0.7484, 0.7563], ["O", 0.9833, 0.0089, 0.6359], ["N", 0.1532, 0.1785, 0.6844], ["Nb", 0.825, 0.3436, 0.6667], ["O", 0.157, 0.8277, 0.6367], ["O", 0.0668, 0.304, 0.8786], ["O", 0.7881, 0.0721, 0.8977], ["O", 0.447, 0.2842, 0.9131], ["Sn", 0.2211, 0.5432, 0.8087], ["Nb", 0.7429, 0.0588, 0.7234], ["O", 0.5472, 0.0344, 0.8374], ["Nb", 0.2261, 0.4875, 0.8805], ["O", 0.3575, 0.1884, 0.6381], ["O", 0.814, 0.1584, 0.9631], ["O", 0.3287, 0.1762, 0.9652], ["O", 0.1775, 0.3254, 0.9644], ["O", 0.6783, 0.3244, 0.6368], ["Nb", 0.5232, 0.6839, 0.6633], ["O", 0.1697, 0.3383, 0.6373], ["N", 0.3974, 0.7482, 0.8012], ["N", 0.3485, 0.02, 0.6901], ["O", 0.819, 0.5505, 0.8051], ["Nb", 0.0051, 0.6779, 0.8281], ["O", 0.2932, 0.9953, 0.8027], ["O", 0.5587, 0.0934, 0.9006], ["O", 0.8292, 0.6702, 0.9659], ["O", 0.6944, 0.8943, 0.7465], ["O", 0.7121, 0.4663, 0.7431], ["Nb", 0.8379, 0.8954, 0.8273], ["O", 0.6386, 0.6593, 0.693], ["Nb", 0.3705, 0.8498, 0.7158], ["O", 0.6938, 0.8794, 0.8529], ["O", 0.5288, 0.8198, 0.91], ["Nb", 0.3739, 0.8866, 0.827], ["Nb", 0.1778, 0.5289, 0.6665], ["O", 0.1334, 0.5785, 0.9001], ["Nb", 0.4977, 0.1362, 0.6659], ["N", 0.4811, 0.4905, 0.9619], ["Nb", 0.9712, 0.5074, 0.9243], ["Nb", 0.1773, 0.0322, 0.7084], ["Nb", 0.5792, 0.9403, 0.8801], ["Nb", 0.7534, 0.6115, 0.7739], ["O", 0.9044, 0.1836, 0.7468], ["N", 0.3264, 0.5106, 0.6838], ["O", 0.841, 0.6731, 0.637], ["Sn", 0.55, 0.2782, 0.8766], ["O", 0.5556, 0.5743, 0.7531], ["O", 0.008, 0.5057, 0.6363], ["O", 0.1525, 0.8299, 0.9629], ["O", 0.1098, 0.7117, 0.7928], ["O", 0.0038, 0.3441, 0.6804], ["Nb", 0.318, 0.3061, 0.9375], ["Nb", 0.9732, 0.1325, 0.6648], ["O", 0.0018, 0.5022, 0.9643], ["O", 0.4989, 0.0122, 0.6358], ["Nb", 0.3375, 0.3412, 0.6683], ["O", 0.6443, 0.8011, 0.9636], ["N", 0.9163, 0.6407, 0.9131], ["Sn", 0.1222, 0.8921, 0.7715], ["N", 0.3369, 0.4844, 0.9115], ["N", 0.829, 0.0221, 0.6913], ["O", 0.6496, 0.8224, 0.636], ["O", 0.0039, 0.8702, 0.809], ["Nb", 0.4916, 0.6462, 0.9395], ["O", 0.4712, 0.8136, 0.6848], ["Nb", 0.1873, 0.0542, 0.8341], ["O", 0.1678, 0.8431, 0.847], ["O", 0.8166, 0.3306, 0.9143], ["N", 0.4874, 0.5126, 0.6395], ["Nb", 0.5979, 0.4926, 0.7153]]}, "definitions": "The barrier for holes is the channel's valence edge less the insulator's, and that for electrons is the insulator's conduction edge less the channel's. By our own rule, the glass's valence edge passes over one filled level for every 20 anions, which in oxides usually puts it 0.2 to 0.7 eV under the highest, and with nitrogen can put it further. Its conduction edge passes over up to as many empty levels that are spread over fewer than ten atoms.", "run_times": ["r²SCAN and HSE06 on the channel's crystal (8 atoms): 8 s on 16 vCPUs (Intel Xeon).", "melt, quench and vibrations of the glass with PET-MAD, 6 runs (102 atoms): 1,849 to 1,999 s each on 4 vCPUs (AMD EPYC).", "r²SCAN relaxation of the glass in the DFT code, 6 runs (102 atoms): 326 to 977 s each on 16 vCPUs (Intel Xeon).", "levels of the glass in the DFT code, once with HSE06 and twice with dielectric-dependent PBE0, 6 runs (102 atoms): 432 to 887 s each on 16 vCPUs (Intel Xeon).", "melt and quench of the insulator on the channel with PET-MAD, 10 runs (274 atoms): 1,316 to 1,963 s each on 16 vCPUs (AMD EPYC).", "r²SCAN relaxation of the stack in the DFT code, 10 runs (370 atoms): 217 to 728 s each on 16 vCPUs (Intel Xeon)."]}